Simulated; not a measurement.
{"formula": "Ti2NbMn", "space_group": "P4/mmm", "property": "electric field gradients and quadrupole couplings", "method": {"name": "r²SCAN", "program": "dft", "known_error": "In our tests on 74 crystals, 83 quadrupole couplings of various elements lay typically 10% from the measured ones, and within 25% four times in five, though small ones can be far off."}, "notes": ["The gradients are for atoms at rest. Vzz is the tensor's principal value of largest size. A coupling is the size of eQVzz/h, for the isotope's tabulated quadrupole moment Q (Stone, IAEA, INDC(NDS)-0833, 2021)."], "caution": "Some of these results are doubtful; see the notes after them.", "structure": {"cell": {"a": 2.985, "c": 6.897}, "sites": [["Ti", "2g", 0, 0, 0.2941], ["Nb", "1c", 0.5, 0.5, 0], ["Mn", "1d", 0.5, 0.5, 0.5]], "relaxed_in": "r²SCAN", "starting_structure": "a calculated one from the Alexandria database"}, "values": {"sites": {"Ti": {"Vzz_1e21_V_per_m2": 0.54, "asymmetry": 0.0, "isotope": "49Ti", "quadrupole_coupling_size_MHz": 3.21, "highest_NQR_line_MHz": 0.689}, "Nb": {"Vzz_1e21_V_per_m2": -3.29, "asymmetry": 0.0, "Vzz_axis": "along c", "isotope": "93Nb", "quadrupole_coupling_size_MHz": 25.5, "highest_NQR_line_MHz": 4.24}, "Mn": {"Vzz_1e21_V_per_m2": 2.17, "asymmetry": 0.0, "isotope": "55Mn", "quadrupole_coupling_size_MHz": 17.4, "highest_NQR_line_MHz": 5.21}}}, "ground_state": {"method": "r²SCAN", "program": "dft", "energy_above_hull_meV_per_atom": 32, "magnetic_order": "none"}, "notes_on_the_results": {"notes": ["By Löwdin's projections, Nb's d orbitals hold 4.57 electrons, and dxy + dx²−y² − (dxz + dyz)/2 − dz² is −0.04, with z along the axis of Vzz. These counts move charge from anions to cations, so they compare only between sites with like neighbours, and to about 0.03 electron. A positive imbalance makes Vzz more positive, but uneven p orbitals, which aren't counted, often outweigh it.", "At Ti and Mn, a coarser mesh of k-points may change the gradient by up to a quarter, or by 0.04 × 10²¹ V/m² where it is small."]}, "run_times": {"this_property": ["r²SCAN single point with electric field gradients (4 atoms, 15,884 k-points): 22 s on 16 vCPUs (AMD EPYC).", "r²SCAN single point with electric field gradients (4 atoms, 6,272 k-points): 29 s on 4 vCPUs (AMD EPYC).", "r²SCAN single point (4 atoms, 3,388 k-points): 20 s on 4 vCPUs (AMD EPYC).", "Together these used 9.1 vCPU-minutes."]}}